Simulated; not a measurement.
{"formula": "Cu3AsS4", "space_group": "Pmn2_1", "property": "barrier to an ion's migration", "of": {"ion": "Cu", "charge": 1, "mechanism": "interstitial", "path": "the easiest that leads in all three directions"}, "method": {"name": "r²SCAN in a supercell, on paths from nudged elastic bands in the learned potential PET-MAD", "program": "The DFT code, with UPET 0.3.1 and ASE 3.30 for the paths", "known_error": "For insulators' own interstitials we have compared only four barriers with measurements, and plain r²SCAN was 0.2 to 0.4 eV too low for F in three fluorites, and 0.06 for Ag in AgBr."}, "notes": ["The barrier is the least energy, above the lowest form of one isolated interstitial, at which the hops that were found join into one network in three directions. The energy to make the interstitial, its binding to other defects, and zero-point motion are left out.", "The potential's own figures, the hops' lengths and the size corrections come from structures that the learned potential PET-MAD relaxed and DFT didn't. The potential was trained on r²SCAN, and has no notion of charge.", "Each energy has its own size correction, for the strain between the defect and its periodic copies, which the potential finds in a cell of 256 atoms.", "An element's sites are numbered in the order in which the structure lists them.", "The search follows a limited number of forms and hops, and can miss a lower path.", "Fixed settings of the search for hops, unless a run says otherwise: BFGS relaxes the defect's forms to 0.015 eV/Å or for 150 steps, whichever comes first. Each hop is first relaxed halfway along, in up to 5 of the roomiest ways past the atoms in between. Only hops that may bear on a barrier, and a few more, get a band, by one of those ways. Another way gets one only if its middle lies below that band's top, so a lower way can be missed. A band starts with 5 to 9 images between its ends, and has springs of 1 eV/Å² and the improved tangent. FIRE moves it to 0.3 eV/Å or for 25 steps, and then, with its top image climbing and looser limits for the others, to 0.04 eV/Å or for 80 steps. A band that passes a resting place is split there. A top image that hasn't settled is then moved on its own, by BFGS. A hop is given up if its ends relax to other places, if over 0.12 eV/Å is left on its top image, or if an atom jumps over 2.2 Å between images. In a larger cell BFGS relaxes each form and saddle to 0.01 eV/Å or for 110 steps, with a saddle kept from moving along its unstable mode, or along its band if none is found. It counts as lost there if its fastest atom's distance to one of its 4 nearest neighbours changes by over 0.3 Å. Any band still running 120 minutes into the search is stopped, and so is any relaxation at 180 minutes.", "Fixed settings of the denser bands in PET-MAD: up to 12 hops that still have no saddle, and may decide the easiest path or the barrier that was asked for, get such bands from two starts, and keep the lower. Those have 7 to 35 images between their ends, whatever number the run has set, and springs of 5 eV/Å². FIRE moves them whole for up to 250 steps, and only then do their top images climb, by BFGS. They are given up 220 minutes into the search, and in this potential the search's other two limits on time are 180 minutes longer than usual.", "Fixed settings of DFT's correction of a hop: it takes up to 10 quasi-Newton steps, which start from the potential's force constants and move no atom over 0.2 Å. They end once the next is predicted to change the energy by under 0.02 eV, or 0.06 after the last that is allowed, and that change is added. A saddle whose first forces reach 0.15 eV/Å (rms) is also tested by a step off it, if any step is left.", "The remaining notes are on the crystal's structure and ground state.", "r²SCAN puts Cu's and Ag's filled d levels too high, so such a compound's gap is typically 0.6 to 1.1 eV too narrow, and can close."], "values": {"barrier_in_all_three_directions_eV": 0.22, "hops_calculated_in_DFT": [{"between": "form A and form D", "atoms_move_by_Å": [2.52, 2.46], "saddle_above_the_lowest_form_eV": 0.22}, {"between": "form C and form D", "length_Å": 2.82, "saddle_above_the_lowest_form_eV": 0.22}, {"between": "form B and form D", "atoms_move_by_Å": [2.22, 1.22], "saddle_above_the_lowest_form_eV": 0.22}, {"between": "form A and form D", "atoms_move_by_Å": [2.69, 2.46], "saddle_above_the_lowest_form_eV": 0.22}, {"between": "form D and form D", "atoms_move_by_Å": [2.72, 2.49], "saddle_above_the_lowest_form_eV": 0.23}, {"between": "form B and form D", "atoms_move_in_step": false, "atoms_move_by_Å": [2.62, 2.52, 1.22], "saddle_above_the_lowest_form_eV": 0.23}, {"between": "form C and form D", "atoms_move_by_Å": [2.69, 2.33], "saddle_above_the_lowest_form_eV": 0.3}, {"between": "form B and form D", "atoms_move_in_step": false, "atoms_move_by_Å": [3.2, 1.59], "saddle_above_the_lowest_form_eV": 0.32}], "energy_above_the_lowest_form_eV": {"form A": 0.0, "form C": 0.06, "form B": 0.07, "form D": 0.15}, "neighbours_of_the_ion_that_moves_farthest": {"at_the_limiting_saddle": "2 S at 2.16 Å, 1 more S at 2.66 Å and 1 As at 3.00 Å", "nearest_other_atom_there": "Cu at 2.38 Å", "nearest_S_there_had_they_not_moved": "1.92 to 1.99 Å", "nearest_S_when_it_is_on_its_lattice_site": "4 at 2.28 Å"}, "size_correction_in_the_barrier_eV": -0.01, "by_the_learned_potential_alone": {"barrier_in_all_three_directions_eV": 0.21, "energies_along_the_limiting_hop_without_size_correction_eV": [0.0, 0.12, 0.15, 0.22, 0.13, 0.16, 0.2, 0.14, 0.1], "limiting_hop_bows_by_Å": 1.2}}, "structure": {"cell": {"a": 7.373, "b": 6.407, "c": 6.127}, "sites": [["Cu", "2a", 0, 0.1595, 0], ["Cu", "4b", 0.2494, 0.3285, 0.5047], ["As", "2a", 0, 0.83, 0.498], ["S", "2a", 0, 0.1575, 0.3719], ["S", "2a", 0, 0.8268, 0.8646], ["S", "4b", 0.2489, 0.6626, 0.3747]], "relaxed_in": "r²SCAN", "starting_structure": "a measured one from the Crystallography Open Database"}, "ground_state": {"method": "r²SCAN", "program": "dft", "energy_above_hull_meV_per_atom": 24, "magnetic_order": "none"}, "notes_on_the_results": {"notes": ["The supercell has 64 atoms and repeats every 11.5 Å, with the crystal's lattice held. The interstitial is made by adding Cu⁺, against a uniform background charge, so no polaron goes with it. The crystal's gap is too narrow to tell whether the interstitial keeps that charge, or passes some of it to the bands.", "As the potential relaxes it, without DFT, the interstitial can rest in several forms. Form A is at (0.00, 0.49, 0.20), with 3 S at 2.41 Å, 3 more S at 2.91 to 2.96 Å, 1 As at 2.97 Å and 5 Cu at 2.49 to 2.84 Å. Form B, which is 0.02 eV higher, is a pair of Cu atoms 2.43 Å apart, in place of one on a site of Cu2. Form C, which is 0.04 eV higher, is at (0.13, 0.40, 0.16), with 3 S at 2.21 to 2.30 Å and 3 Cu at 2.44 Å. Form D, which is 0.09 eV higher, is at (0.25, 0.00, 0.28), with 3 S at 2.27 to 2.31 Å, 2 As at 2.71 to 2.82 Å and 4 Cu at 2.56 to 2.67 Å.", "The path passes a resting place that DFT didn't calculate, and that the potential, on a structure that it alone relaxed, puts within 0.13 eV of the lowest form. If DFT had it lower than that form, the barrier would be higher by the difference. The path also needs 3 other kinds of hop, with lower saddles, which this calculation left to the potential.", "In the potential, and before any correction for the cell's size, the limiting hop has a resting place on the way, 0.08 eV below the saddle.", "On the potential's interstitial and saddle, r²SCAN found forces of 0.06 eV/Å (rms). Relaxing them in r²SCAN moved atoms by up to 0.07 Å. That took 1 step for the interstitial and 1 step for the saddle.", "Of 40 candidate hops, the potential has a finished band for 28. The search dropped 8 of the 40 beforehand, for lying over about 5 eV halfway or for sliding to another resting place. With no correction for the cell's size, it has the limiting hop's top at 0.22 eV. The lowest hops that this calculation left to the potential are one from form C to form B, in which 2 atoms move together, by 1.22 and 0.87 Å, with its top at 0.07 eV; one from form C to form B, in which 2 atoms move together, by 1.59 and 1.16 Å, at 0.07 eV; one from form A to form C, of 1.11 Å, at 0.08 eV. Those with no finished band include one from form C to form D, in which 2 atoms move, by 2.49 and 2.07 Å, whose roughly relaxed middle lies at 0.40 eV.", "The easiest path, which crosses the crystal along c, takes 0.08 eV, by a calculation that rests partly on structures which only the potential relaxed.", "In the supercell the potential has 0.07 eV for the saddle that limits its own easiest path, and on the same structures, with no atom moved, a second potential, PET-OMat, has 0.14 eV."]}, "run_times": {"this_property": ["The learned potential PET-MAD, relaxations and nudged elastic bands for an interstitial's hops, then single points of the smaller cell in PET-OMat (65 atoms, at least 28 paths, minima and saddles relaxed again with 257 atoms): 1.8 h on 16 vCPUs (AMD EPYC).", "The learned potential PET-MAD, finite-difference Hessian to precondition DFT's steps, 12 runs (65 atoms): 31 to 66 s each on 4 vCPUs, summing to 8.7 min.", "r²SCAN single point, 2 runs (65 atoms, 4 k-points, charged cell): 32 to 41 s each on 4 vCPUs (AMD EPYC).", "r²SCAN single point, 31 runs (65 atoms, 4 k-points, charged cell): 10 to 17 s each on 16 vCPUs (AMD EPYC), summing to 7.5 min.", "Together these used 31 vCPU-hours."]}}